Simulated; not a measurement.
{"formula": "Li6OCl4", "space_group": "R-3c", "property": "spin–orbit splittings at the band edges", "method": {"name": "r²SCAN with spin–orbit coupling", "program": "dft", "known_error": "In our tests on 11 semiconductors with no atom heavier than tellurium, r²SCAN's split-off energies were typically 5% under the measured ones (in Carrier and Wei, arXiv:cond-mat/0403409), while its gaps are usually too narrow, and its spin splittings have had only one test against measurement (Sakano et al., arXiv:1205.3005)."}, "notes": ["The bands, and so the gap, were made self-consistent with spin–orbit coupling, with no atom moved.", "The crystal has an inversion, which with time reversal keeps every level twofold, so no band's spins are split.", "Coordinates of k are in the reciprocal axes of the conventional cell.", "The remaining notes are on the crystal's structure and ground state.", "The gap in r²SCAN is typically 20 to 30% too narrow, by our tests."], "values": {"r²SCAN_gap_without_the_coupling_eV": 4.97, "r²SCAN_gap_with_the_coupling_eV": 4.97, "valence_top_at": "zone-boundary point k = (0, 0.5, 1)", "conduction_bottom_at": "Γ", "valence_spin_splitting_meV": 0, "valence_spin_splitting_coefficient_α_eV_Å": 0, "conduction_spin_splitting_meV": 0, "conduction_spin_splitting_coefficient_α_eV_Å": 0}, "structure": {"cell": {"a": 9.797, "c": 12.017}, "sites": [["Li", "36f", 0.0339, 0.1701, 0.4075], ["O", "6b", 0, 0, 0], ["Cl", "6a", 0, 0, 0.25], ["Cl", "18e", 0.3534, 0, 0.25]], "relaxed_in": "r²SCAN", "starting_structure": "a guess, made by putting other elements into another crystal's structure, and relaxing or resizing it with learned potentials"}, "ground_state": {"method": "r²SCAN", "program": "dft", "energy_above_hull_meV_per_atom": 48, "magnetic_order": "none"}, "notes_on_the_results": {"notes": ["Without the coupling, neither edge is a threefold level that lies clear of the other bands, so no split-off energy is given."]}, "run_times": {"this_property": ["r²SCAN+SOC single point with band energies (22 atoms, 32 k-points, with a search for the band edges over many further k-points): 20 s on 16 vCPUs (Intel Xeon)."]}}